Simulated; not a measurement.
{"formula": "CrZn5", "space_group": "P-62m", "property": "relaxed structure and formation energy", "method": {"name": "r²SCAN", "program": "dft", "known_error": "On magnetic metals in our tests, it missed measured formation enthalpies by 0.08 eV per atom and volumes by 2% on average. Its competing phases and elements may have used any of our builds. Put on one zero, their energies agreed within 0.13 meV per atom in nine of ten, but about one magnetic run in fifty ended in another state."}, "notes": ["A learned potential took the relaxation's first steps, and DFT finished it. No distortion of lower symmetry was looked for, except any that an order of spins or orbitals brings, so the crystal may be unstable against one.", "The hull is built from a list of measured and predicted phases of these elements, in the same method. Most of those were relaxed by a learned potential and then loosely by DFT, which in a few left the potential's cell as it was.", "In our tests the cohesive energies of 22 transition metals missed by 0.4 eV per atom on average, and a compound carries its elements' errors in proportion.", "The states at the Fermi level are averaged over about 0.1 eV.", "A label such as Zn1 counts that element's sites, in the structure's order.", "The formation energy is relative to antiferromagnetic bcc Cr and hcp Zn.", "r²SCAN puts the magnetic metals Cr, Fe and Co too low in energy beside many of their compounds, so one that has been made can seem unstable, most of all where that element is among its competing phases. In our tests, the formation energies of CoSb, Co₂P, Zr₂Co, HfCo₂, FeGe, FeSi and Cr₃Si lay about 0.1 to 0.2 eV per atom above measured ones, but those of Pt's alloys with Cr or Fe (CrPt₃, FePt, FePt₃ and Fe₃Pt) lay about as far below.", "r²SCAN can give a metal moments that are too large, or that the real one lacks, and can choose the wrong order."], "structure": {"cell": {"a": 4.797, "c": 4.317}, "sites": [["Cr", "1a", 0, 0, 0], ["Zn", "2c", "1/3", "2/3", 0], ["Zn", "3g", 0.3486, 0, 0.5]], "relaxed_in": "r²SCAN", "before_relaxation": {"source": "a calculated one from the Alexandria database", "space_group": "P-62m", "cell": {"a": 4.823, "c": 4.412}, "sites": [["Cr", "1a", 0, 0, 0], ["Zn", "2c", "1/3", "2/3", 0], ["Zn", "3g", 0.3386, 0, 0.5]]}}, "values": {"formation_energy_eV_per_atom": 0.005, "energy_above_hull_meV_per_atom": 62, "cohesive_energy_eV_per_atom": 1.8, "band_gap_eV": 0.0, "states_at_fermi_level_per_eV_per_atom": 0.28, "unenhanced_sommerfeld_coefficient_mJ_per_K2_per_mol_of_atoms": 0.67, "density_g_per_cm3": 7.31, "volume_Å3_per_atom": 14.34, "magnetic_order": "ferromagnetic", "kind_of_order_is_decided_in_this_method": true, "net_moment_μB_per_formula_unit": 4.19, "dimensions_of_bonding": 3, "is_polar": false, "nearest_neighbours_Å": {"Zn–Zn": 2.67, "Cr–Zn": 2.73}, "neighbours": {"Cr": "12 Zn (6 at 2.73 and 6 at 2.77 Å) [anticuboctahedron]", "Zn1": "9 Zn (6 at 2.67 and 3 at 2.77 Å) and 3 Cr at 2.77 Å [anticuboctahedron]", "Zn2": "10 Zn (4 at 2.67, 4 at 2.71 and 2 at 2.90 Å) and 2 Cr at 2.73 Å [anticuboctahedron]"}, "lowest_mixture_of_other_formulas": [{"formula": "CrZn2", "space_group": "P6_3/mmc", "share_of_atoms": 0.5, "formation_energy_eV_per_atom": -0.114, "structure_is_by_analogy": true}, {"formula": "Zn", "share_of_atoms": 0.5}], "energy_above_that_mixture_meV_per_atom": 62}, "notes_on_the_results": {"notes": ["Another structure of this formula, one from Alexandria in space group Cmmm, lies 8 meV per atom below the crystal. That structure has a formation energy of −0.003 eV per atom and 14.2 Å³ per atom, and is listed with 6 atoms in its primitive cell. On its own mesh of k-points, that structure's gap is zero in r²SCAN."]}, "run_times": {"relaxation_and_ground_state": ["The learned potential PET-OMat, first guess at the structure, which DFT may not use (6 atoms): 7 s on 4 vCPUs (Intel Xeon).", "r²SCAN single point, 6 runs (spin-polarised): from 7 s (6 atoms, 150 k-points) to 22 s (6 atoms, 1,200 k-points) on 4 vCPUs (Intel Xeon), summing to 76 s.", "r²SCAN single point, 4 runs (spin-polarised): from 6 s (12 atoms, 384 k-points, light settings) to 20 s (24 atoms, 144 k-points, light settings) on 16 vCPUs, summing to 51 s.", "r²SCAN relaxation, 4 runs (spin-polarised): from 10 s (6 atoms, 576 k-points, 6 steps) to 59 s (12 atoms, 540 k-points, 4 steps) on 16 vCPUs (Intel Xeon), summing to 1.9 min.", "r²SCAN single point with band energies (6 atoms, 1,200 k-points, bands at 210 k-points, spin-polarised): 19 s on 16 vCPUs (Intel Xeon).", "Together these used 55 vCPU-minutes."]}}